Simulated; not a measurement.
{"formula": "ZrCo2Al5", "space_group": "I4/mmm", "property": "magnetic moments under pressure", "method": {"name": "r²SCAN, from cells of slightly less and more volume with the shape and atoms relaxed, at 0 K", "program": "dft", "known_error": "In our tests of r²SCAN on three strongly magnetic metals, the net moment's fall with pressure was within 12% of the measured one in two of them, but three times too small in YFe₂, and in 29 crystals whose d ln m/d ln V was 1 or more, another meta-GGA found no magnetic order in half, and typically differed by a factor of two in the rest."}, "notes": ["The remaining notes are on the crystal's structure and ground state.", "r²SCAN puts the magnetic metals Cr, Fe and Co too low in energy beside many of their compounds, so one that has been made can seem unstable, most of all where that element is among its competing phases."], "caution": "The crystal's structure or ground state is in some doubt; see the notes after the results.", "structure": {"cell": {"a": 3.959, "c": 14.611}, "sites": [["Zr", "2a", 0, 0, 0], ["Co", "4e", 0, 0, 0.2408], ["Al", "2b", 0, 0, 0.5], ["Al", "8g", 0, 0.5, 0.1509]], "relaxed_in": "r²SCAN", "starting_structure": "a calculated one, made by putting other elements into a structure from the Materials Project or the Crystallography Open Database and relaxing it with the learned potential PET-OMat"}, "values": {"log_moment_slope_with_log_volume": 7.9, "hydrostatic_bulk_modulus_GPa": 132}, "ground_state": {"method": "r²SCAN", "program": "dft", "energy_above_hull_meV_per_atom": 14, "magnetic_order": "ferromagnetic", "kind_of_order_is_decided_in_this_method": false}, "notes_on_the_results": {"notes": ["With 2% less and more volume (steps of 0.02 in ln V), and the shape and atoms relaxed, in the same magnetic order, the pressure changes by +2.75 and −2.52 GPa, which is a bulk modulus of 132 GPa. Each 1% of volume changes a by 0.32% and c by 0.35%.", "The integral of the spin density's size, which is 0.10 μB per atom, changes by −15.46% when squeezed and by +16.15% when stretched, so d ln m/d ln V is 7.90. The net moment changes by −0.062 and +0.065 μB per formula unit.", "The remaining notes are on the crystal's structure and ground state.", "The magnetic order is undecided, since the lowest states are too close to rank with confidence. DFT often gives a metal weak moments that the real one lacks, so this one's may not be real."]}, "run_times": {"this_property": ["r²SCAN relaxation in a fixed cell, 7 runs (8 atoms, 800 k-points, spin-polarised): from 14 s (2 steps) to 22 s (4 steps) on 16 vCPUs (Intel Xeon), summing to 2.1 min."]}}